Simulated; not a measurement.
{"formula": "Sr3Ni6Sb4P2", "space_group": "Immm", "property": "Bader charges", "method": {"name": "r²SCAN, with Bader's analysis of the density", "program": "our DFT code", "known_error": "In our tests on over 100 crystals, our DFT code's and VASP's mean charges of an element differed by 0.01 e in the median, and by about 0.3 e at most, in perchlorates, where our DFT code's match a calculation with all the electrons."}, "notes": ["Sites are numbered by element in the order of the structure's list, and are given only where an element's atoms differ by 0.05 e or more.", "A Bader charge is not an oxidation state: in a salt it's usually smaller, and in an alloy it also counts how the atoms share the space.", "Our own script averages the atoms' charges, and gives any maximum of the density on a bond between two like atoms of a non-metal or metalloid to those atoms.", "Electrons between the atoms, as in an electride, count as an atom's unless the density has a maximum there.", "The values leave out spin–orbit coupling."], "values": {"mean_charges_e": {"Sr": 1.38, "Ni": -0.18, "Sb": -0.46, "P": -0.62}, "charges_of_unlike_sites_e": {"Ni1": -0.03, "Ni2": -0.25}, "mean_basin_volumes_Å3": {"Sr": 18.2, "Ni": 14.4, "Sb": 28.1, "P": 18.0}}, "structure": {"cell": {"a": 4.192, "b": 10.709, "c": 12.883}, "sites": [["Sr", "2a", 0, 0, 0], ["Sr", "4i", 0, 0, 0.3338], ["Ni", "4h", 0, 0.2127, 0.5], ["Ni", "8l", 0, 0.2706, 0.1338], ["Sb", "8l", 0, 0.3464, 0.3273], ["P", "4g", 0, 0.3895, 0]], "relaxed_in": "r²SCAN", "starting_structure": "a calculated one, made by putting other elements into a structure from the Materials Project or the Crystallography Open Database and relaxing it with the learned potential PET-OMat"}, "ground_state": {"method": "r²SCAN", "program": "our DFT code", "energy_above_hull_meV_per_atom": 63, "magnetic_order": "none"}, "run_times": {"this_property": ["Our DFT code, r²SCAN single point with Bader charges (15 atoms, 288 k-points): 24 s on 16 vCPUs (Intel Xeon)."]}}